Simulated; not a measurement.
{"formula": "MgNbCo2", "space_group": "Fm-3m", "property": "relaxed structure and formation energy", "method": {"name": "r²SCAN", "program": "dft", "known_error": "On magnetic metals in our tests, it missed measured formation enthalpies by 0.08 eV per atom and volumes by 2% on average. Its competing phases and elements may have used any of our builds. Put on one zero, their energies agreed within 0.13 meV per atom in nine of ten, but about one magnetic run in fifty ended in another state."}, "notes": ["A learned potential took the relaxation's first steps, and DFT finished it. No distortion of lower symmetry was looked for, except any that an order of spins or orbitals brings, so the crystal may be unstable against one.", "The hull is built from a list of measured and predicted phases of these elements, in the same method. Most of those were relaxed by a learned potential and then loosely by DFT, which in a few left the potential's cell as it was.", "In our tests the cohesive energies of 22 transition metals missed by 0.4 eV per atom on average, and a compound carries its elements' errors in proportion.", "The states at the Fermi level are averaged over about 0.1 eV.", "The formation energy is relative to hcp Mg, bcc Nb and ferromagnetic fcc Co (lower in r²SCAN than its usual form).", "Our list of phases has no other structure of this formula, so none was compared.", "r²SCAN puts the magnetic metals Cr, Fe and Co too low in energy beside many of their compounds, so one that has been made can seem unstable, most of all where that element is among its competing phases. In our tests, the formation energies of CoSb, Co₂P, Zr₂Co, HfCo₂, FeGe, FeSi and Cr₃Si lay about 0.1 to 0.2 eV per atom above measured ones, but those of Pt's alloys with Cr or Fe (CrPt₃, FePt, FePt₃ and Fe₃Pt) lay about as far below.", "r²SCAN can give a metal moments that are too large, or that the real one lacks, and can choose the wrong order."], "caution": "Some of these results are doubtful; see the notes after them.", "structure": {"cell": {"a": 6.064}, "sites": [["Mg", "4a", 0, 0, 0], ["Nb", "4b", 0.5, 0.5, 0.5], ["Co", "8c", 0.25, 0.25, 0.25]], "relaxed_in": "r²SCAN", "before_relaxation": {"source": "a calculated one from the Alexandria database", "space_group": "Fm-3m", "cell": {"a": 6.055}, "sites": [["Mg", "4a", 0, 0, 0], ["Nb", "4b", 0.5, 0.5, 0.5], ["Co", "8c", 0.25, 0.25, 0.25]]}}, "values": {"formation_energy_eV_per_atom": -0.051, "energy_above_hull_meV_per_atom": 12, "cohesive_energy_eV_per_atom": 4.45, "band_gap_eV": 0.0, "states_at_fermi_level_per_eV_per_atom": 0.35, "unenhanced_sommerfeld_coefficient_mJ_per_K2_per_mol_of_atoms": 0.82, "density_g_per_cm3": 7.0, "volume_Å3_per_atom": 13.94, "magnetic_order": "antiferromagnetic", "kind_of_order_is_decided_in_this_method": true, "net_moment_μB_per_formula_unit": 0.0, "dimensions_of_bonding": 3, "is_polar": false, "nearest_neighbours_Å": {"Mg–Co": 2.63, "Nb–Co": 2.63}, "neighbours": {"Mg": "8 Co at 2.63 Å and 6 Nb at 3.03 Å", "Nb": "8 Co at 2.63 Å and 6 Mg at 3.03 Å", "Co": "4 Nb at 2.63 Å, 4 Mg at 2.63 Å and 6 Co at 3.03 Å"}, "lowest_mixture_of_other_formulas": [{"formula": "NbCo", "space_group": "Pm-3m", "share_of_atoms": 0.5, "formation_energy_eV_per_atom": -0.127, "structure_is_from": "the Materials Project"}, {"formula": "Co", "share_of_atoms": 0.25}, {"formula": "Mg", "share_of_atoms": 0.25}], "energy_above_that_mixture_meV_per_atom": 12}, "notes_on_the_results": {"notes": ["The relaxed crystal is itself among the listed phases, one built by analogy with a form of NbCo₂Zn.", "In its magnetic order, a distortion strains the crystal by up to 2.2%, which is averaged out in the structure that is given."]}, "run_times": {"relaxation_and_ground_state": ["The learned potential PET-OMat, first guess at the structure, which DFT may not use (4 atoms): 7 s on 4 vCPUs (AMD EPYC).", "r²SCAN single point, 11 runs: from 4 s (4 atoms, 6×6×6 k-mesh, spin-polarised) to 20 s (8 atoms, 768 k-points, spin-polarised) on 4 vCPUs (AMD EPYC), summing to 1.7 min.", "r²SCAN relaxation (4 atoms, 9×9×9 k-mesh, spin-polarised, 4 steps): 7 s on 4 vCPUs (AMD EPYC).", "r²SCAN relaxation, 2 runs (spin-polarised): 8 s (8 atoms, 360 k-points, 5 steps) and 9 s (4 atoms, 16×16×16 k-mesh, 4 steps) on 16 vCPUs (AMD EPYC).", "r²SCAN single point with band energies (8 atoms, 768 k-points, bands at 193 k-points, spin-polarised): 16 s on 16 vCPUs (AMD EPYC).", "Together these used 16 vCPU-minutes."]}}